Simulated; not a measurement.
{"material": "a (001) superlattice of rutile TiO₂ and GeO₂, with 3 and 3 planes of cations in turn, stress-free", "wanted": "its energy against competing phases", "series": ["a (001) superlattice of rutile TiO₂ and another oxide, with 3 and 3 planes of cations in turn, stress-free: that oxide changes", "a (001) superlattice of rutile TiO₂ and GeO₂, stress-free: the number of planes of each changes", "a (hkl) superlattice of rutile TiO₂ and GeO₂, with 3 and 3 planes of cations in turn, stress-free: the layers' plane changes"], "method": "Plane-wave PAW DFT in VASP 6.6.1 (a patched build, r10), at 0 K and without spin, in a neutral periodic cell, Ti₆Ge₆O₂₄. It has a cutoff of 600 eV, mostly the GW potentials, a correction for Pulay stress, and 8 k-points, moved a quarter of a step off Γ. The learned potential PET-MAD searched for distortions from 34 shaken starts, and PBEsol relaxed its lowest minimum. Each functional relaxed the atoms and the lattice itself, and went on downhill wherever a vibration at Γ was unstable, alone or with a strain, whose stiffness was taken from the learned potential. So only distortions with this cell's period were tried. Each other phase has its own search and relaxations, in a cell and on a k-mesh of its own. HSE06's energies are for the r²SCAN+rVV10 structures, as PBEsol's on a fine k-mesh plus the hybrid's change from it on a coarse one.", "definitions": "A formula unit is that of the undoped host, TiO₂, with its share of any added or missing atoms. Energies have no zero-point or thermal part, and no surfaces. A cell's framework is the bonds of the cations on Ti's sites, up to 1.3 times each one's mean length. The cell counts as its phase while it keeps most of the ideal framework's bonds, gains few others, and keeps roughly its shape, so it may be tilted, distorted, or rebuilt around a dopant. Coordinations are Hoppe's effective ones. Other compounds of these elements, which weren't tried, may lie lower.", "known_errors": ["Against measurements, where the first method is judged by marks that were set beforehand.", "The enthalpy from undoped rutile to anatase, brookite and α-PbO₂-type TiO₂, in r²SCAN+rVV10, PBEsol, the LDA and HSE06: 3 changes are off by 169%, 287%, 240% and 305% of their mean size (mark 50%); the sign is right in 0, 0, 0 and 0 of 3 (mark 100%). That misses.", "No superlattice has a check against measurements.", "No energy of splitting has a check against measurements.", "In four cases, finer k-meshes moved these energies by up to 1.5 meV per formula unit (6% of that difference), and HSE06's by up to 4 meV (1% of that one).", "The learned potential slightly favours polar forms. Of the first 135 cells that were searched again from another seed, two ended lower, by 1 and 4 meV per formula unit. "], "a_formula_unit_could_split_into": {"rutile TiO₂": 0.5, "rutile GeO₂": 0.5}, "its energy over the compounds into which it could split, in meV per formula unit": {"r²SCAN+rVV10": 96.8, "PBEsol": 91.6, "LDA": 98.7, "HSE06": 97.2, "methods_agree_on_the_sign": "yes"}, "each_phase_in_r²SCAN+rVV10": {"rutile": {"space_group": "Amm2", "a_b_c_A": [4.488, 4.488, 2.93], "volume_per_formula_unit_A3": 29.51, "mean_bond_A_and_coordination": {"Ti": [1.941, 5.9], "Ge": [1.9, 6.0]}, "framework's_bonds": {"ideal": 72, "lost": 0, "new": 0}, "largest_shift_from_an_ideal_site_A": 0.15, "HSE06_gap_eV": 3.56}, "rutile TiO₂": {"space_group": "P4_2/mnm", "a_b_c_A": [4.584, 4.584, 2.951], "volume_per_formula_unit_A3": 31.0, "mean_bond_A_and_coordination": {"Ti": [1.954, 6.0]}, "framework's_bonds": {"ideal": 48, "lost": 0, "new": 0}, "largest_shift_from_an_ideal_site_A": 0.0, "HSE06_gap_eV": 3.4}, "rutile GeO₂": {"space_group": "P4_2/mnm", "a_b_c_A": [4.404, 4.404, 2.875], "volume_per_formula_unit_A3": 27.87, "mean_bond_A_and_coordination": {"Ge": [1.887, 6.0]}, "framework's_bonds": {"ideal": 48, "lost": 0, "new": 0}, "largest_shift_from_an_ideal_site_A": 0.0, "HSE06_gap_eV": 3.77}}, "run_times": ["a search with the learned potential PET-MAD, 3 runs (24 to 36 atoms): 45 to 78 s each on 16 vCPUs (AMD EPYC).", "PBEsol relaxation in VASP, 2 runs (36 atoms): 306 to 321 s each on 32 vCPUs (AMD EPYC).", "PBEsol forces on displaced atoms in VASP, 2 runs (36 atoms): 921 to 1,952 s each on 32 vCPUs (AMD EPYC, Intel Xeon).", "r²SCAN+rVV10 relaxation in VASP (36 atoms): 1,300 s on 32 vCPUs (Intel Xeon).", "PBEsol permittivity and Born charges by perturbation theory in VASP, 2 runs (36 atoms): 848 to 1,351 s each on 32 vCPUs (AMD EPYC).", "r²SCAN+rVV10 forces on displaced atoms in VASP, 3 runs (36 atoms): 711 to 2,442 s each on 32 vCPUs (AMD EPYC).", "r²SCAN+rVV10 forces on a crystal that slides across the grid in VASP, 6 runs (24 to 36 atoms): 154 to 1,013 s each on 16 vCPUs (AMD EPYC, Intel Xeon).", "r²SCAN+rVV10 relaxation under constant forces in VASP (36 atoms): 824 s on 32 vCPUs (Intel Xeon).", "r²SCAN+rVV10 levels on a fine mesh in VASP (36 atoms): 548 s on 32 vCPUs (Intel Xeon).", "PBEsol relaxation under constant forces in VASP (36 atoms): 214 s on 32 vCPUs (AMD EPYC).", "PBEsol levels on a fine mesh in VASP, 2 runs (36 atoms): 410 to 556 s each on 32 vCPUs (AMD EPYC).", "LDA relaxation in VASP (36 atoms): 505 s on 32 vCPUs (AMD EPYC).", "LDA forces on displaced atoms in VASP (36 atoms): 624 s on 32 vCPUs (AMD EPYC).", "LDA permittivity and Born charges by perturbation theory in VASP (36 atoms): 1,288 s on 32 vCPUs (AMD EPYC).", "LDA relaxation under constant forces in VASP (36 atoms): 217 s on 32 vCPUs (AMD EPYC).", "LDA levels on a fine mesh in VASP (36 atoms): 332 s on 32 vCPUs (AMD EPYC).", "HSE06 single point in VASP, 3 runs (24 to 36 atoms): 557 to 2,124 s each on 32 vCPUs (AMD EPYC, Intel Xeon).", "dielectric-dependent hybrid single point in VASP (36 atoms): 1,939 s on 32 vCPUs (AMD EPYC).", "PBEsol relaxation in VASP, 6 runs (24 atoms): 185 to 577 s each on 16 vCPUs (AMD EPYC, Intel Xeon).", "PBEsol forces on displaced atoms in VASP, 9 runs (24 atoms): 512 to 931 s each on 16 vCPUs (AMD EPYC, Intel Xeon).", "r²SCAN+rVV10 relaxation in VASP, 4 runs (24 atoms): 936 to 1,492 s each on 16 vCPUs (AMD EPYC, Intel Xeon).", "PBEsol permittivity and Born charges by perturbation theory in VASP, 2 runs (24 atoms): 937 to 1,226 s each on 16 vCPUs (AMD EPYC).", "r²SCAN+rVV10 forces on displaced atoms in VASP, 4 runs (24 atoms): 676 to 924 s each on 16 vCPUs (AMD EPYC, Intel Xeon).", "LDA relaxation in VASP, 2 runs (24 atoms): 311 to 877 s each on 16 vCPUs (AMD EPYC).", "LDA forces on displaced atoms in VASP, 2 runs (24 atoms): 286 to 407 s each on 16 vCPUs (AMD EPYC, Intel Xeon).", "PBEsol levels on a fine mesh in VASP, 2 runs (24 atoms): 126 to 295 s each on 16 vCPUs (AMD EPYC, Intel Xeon)."]}